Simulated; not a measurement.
{"formula": "Cu2MgSn3S8", "space_group": "R-3m", "property": "lattice thermal conductivity", "of": {"temperature_K": 600}, "method": {"name": "the phonons' Boltzmann equation with three-phonon, four-phonon and isotope scattering, and wave-like tunnelling between branches, on forces from r²SCAN", "program": "The DFT code, phono3py 4.13 and FourPhonon 1.3, with our own scripts for the force constants", "known_error": "In our tests near 300 K, some in PBEsol, crystals that were too anharmonic for this method or had imaginary modes came out at 0.3 to 4 times the measured value."}, "notes": ["The crystal is taken as perfectly ordered, and any mixing of its elements on one kind of site, as in a solid solution, would usually lower the conductivity, and greatly if their masses differ widely.", "Wavevectors q are in the reciprocal axes of the conventional cell.", "The values leave out spin–orbit coupling.", "The remaining notes are on the crystal's structure and ground state.", "r²SCAN puts Cu's and Ag's filled d levels too high, so such a compound's gap is typically 0.6 to 1.1 eV too narrow, and can close."], "caution": "Some of these results are doubtful; see the notes after them.", "structure": {"cell": {"a": 7.408, "c": 17.951}, "sites": [["Cu", "6c", 0, 0, 0.388], ["Mg", "3a", 0, 0, 0], ["Sn", "9d", 0.5, 0, 0.5], ["S", "6c", 0, 0, 0.2509], ["S", "18h", 0.1606, 0.8394, 0.0849]], "relaxed_in": "r²SCAN", "starting_structure": "a guess, made by putting other elements into another crystal's structure, and relaxing or resizing it with learned potentials"}, "values": {"conductivity_W_per_m_K": null}, "ground_state": {"method": "r²SCAN", "program": "dft", "energy_above_hull_meV_per_atom": 0, "magnetic_order": "none"}, "notes_on_the_results": {"notes": ["The conductivity isn't settled, since at 600 K the calculated widths of its phonons are on average 12.5% of their frequencies, and we trust this perturbation theory only up to 8%. Without four-phonon scattering, whose calculated rates are unsure once they are so high, the mean width would be 5.8%. The fitted force constants give no imaginary phonon.", "The solution itself came to 1.03 W/(m K), as a mean over directions. That and the figures below may be far off, and count as no values. In our tests, crystals that were too anharmonic mostly came out at 0.4 to 0.9 times their measured conductivities, but CuI at 4 times. The force constants were fitted to the forces in 86 randomly displaced supercells, with Born charges found by perturbation theory with r²SCAN.", "By direction, the solution came to 1.11 W/(m K) in the plane of a and b, and 0.86 along c.", "The heat capacity is 1.99 MJ/(m³ K). In displacements as large as classical thermal motion's, the cubic forces are 24% of the harmonic ones. The strongest bonds set that figure, which says little of a loosely held atom. Over all the modes, most of which carry little heat, the phonons' widths are on average 12.5% of their frequencies, and would be 5.8% without four-phonon scattering. Four-phonon collisions make 25% of the scattering of those that carry the heat.", "Half of the heat is carried by phonons below 33 cm⁻¹, and nine tenths below 189, in a spectrum that reaches 368. Half is carried by free paths of over 35 nm, in modes that hold 0.13% of the heat capacity. Half is carried by phonons that are faster than 2.6 km/s, and half by those that live longer than 13 ps. These medians follow whichever modes still carry the heat, so more scattering can raise them.", "By frequency, in steps of 25 cm⁻¹ from zero, the shares of the heat are 36, 32, 6, 5, 6, 3, 1, 1, 2 and 3%, with 5% above 250. By branch, counted from the lowest at each wavevector, the first 6 carry 14, 51, 6, 1, 1 and 2%, and the other 36 together 25%.", "These are the 8 modes with the largest shares of the heat on this mesh of 729 wavevectors, each with its number of equivalent wavevectors, its frequency, speed and lifetime, and their joint share: branch 2 at q = (1/9, 0, 0), ×6, 18 cm⁻¹, 3.1 km/s, 75 ps, 21.0%; branch 2 at q = (0, 1/9, 1/3), ×6, 27 cm⁻¹, 3.0 km/s, 40 ps, 9.9%; branch 1 at q = (1/9, 0, 1/3), ×6, 20 cm⁻¹, 2.5 km/s, 24 ps, 3.9%; branch 1 at q = (0, 0, 1/3), ×2, 16 cm⁻¹, 2.5 km/s, 51 ps, 3.7%; branch 2 at q = (0, 0, 1/3), ×2, 16 cm⁻¹, 2.5 km/s, 51 ps, 3.7%; branch 2 at q = (2/9, 0, 0), ×6, 35 cm⁻¹, 2.8 km/s, 20 ps, 3.3%; branch 2 at q = (1/9, 1/9, 1/3), ×12, 35 cm⁻¹, 3.1 km/s, 7.7 ps, 3.1%; branch 1 at q = (1/9, 0, 0), ×6, 15 cm⁻¹, 2.6 km/s, 16 ps, 2.9%. The modes nearest Γ also stand for the longer waves that the mesh misses, so their shares, and those of the lowest frequencies, depend on the mesh. The four-phonon rates are sampled at random, so the lifetime and share of a mode that is scattered mostly that way can be far off.", "It would be 45% higher without four-phonon scattering, the same with one isotope of each element, and 1% higher by relaxation times. Tunnelling between modes gives 30% of it, or 0.31 W/(m K), which is left out of the shares of the heat above. Our own correction for the longest sound waves, which phono3py's mesh samples poorly, gives 13% of the conductivity. In grains of 100 nm, whose walls scatter every phonon, it is 0.77 W/(m K), or 75% as much. That includes 0.31 W/(m K) of tunnelling, which was calculated again with the walls' scattering added to the modes' widths. Of the heat in those grains, tunnelling aside, half is carried below 49 cm⁻¹ and nine tenths below 234, and the lowest three branches carry 56%. With tunnelling, the conductivity within such a grain is 0.83 W/(m K) along a, 0.83 along b and 0.66 along c. Tunnelling isn't calculated again for the mean values without four-phonon scattering and with one isotope of each element, but is held at 0.31 W/(m K).", "By the fitted force constants, the lowest optical mode at Γ is 61 cm⁻¹, moving the atoms mostly along c, with 81% of its kinetic energy on Cu; and the lowest mode of the waves that double the cell, at q = (1/2, 0, 1/2), is 49 cm⁻¹, moving the atoms mostly along c, with 78% of its kinetic energy on Cu and 18% on Sn. A mode can be low because its atoms are heavy, so these shares needn't show which atom is held most loosely.", "At 600 K its phonons are strongly damped. Heat then also shifts their frequencies, which is left out, and can change the value by a third or more.", "A separate calculation of its harmonic spectrum, by frozen waves, found no imaginary mode at its own wavevectors.", "The remaining notes are on the crystal's structure and ground state.", "The crystal's relaxation moved far from the starting structure."]}, "run_times": {"this_property": ["Drawing of randomly displaced supercells: 2 s on 4 vCPUs (AMD EPYC).", "r²SCAN single point, 90 runs: from 9 s (42 atoms, 9 k-points) to 32 s (70 atoms, 12 k-points) on 16 vCPUs (AMD EPYC), summing to 26 min.", "r²SCAN DFPT permittivity and Born charges with their ground state (14 atoms, 108 k-points, 6×6×6 k-mesh for the density and further k-points of its own for the field's response): 77 s on 16 vCPUs (AMD EPYC).", "phono3py and FourPhonon, phonon Boltzmann transport with three-phonon scattering and randomly sampled four-phonon processes, after a fit of force constants to given forces (14 atoms, 729 three-phonon q-points): 4.8 min on 16 vCPUs (AMD EPYC).", "Together these used 8.5 vCPU-hours."]}}